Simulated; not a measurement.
{"formula": "Re2NS2Cl11", "space_group": "C2/c", "property": "orbital make-up of the electronic states", "method": {"name": "r²SCAN+rVV10, with Löwdin's projections of the states", "program": "our DFT code", "known_error": "In our tests on 61 crystals, our DFT code and VASP agreed within 0.05 eV on a centre and 1 point on a share nine times in ten, but another choice of orbitals often changes a share by 10 to 60% of itself, and typically moves a centre by 0.1 eV, or by 0.3 for an early metal's d and 0.7 for a metal's p."}, "notes": ["Our DFT code projects the states on free atoms' orbitals, made orthogonal by Löwdin's method, and our own script averages over energy, so counts and shares are approximate.", "A shell's centre is the mean energy of the middle 80% of its filled states, over all its element's atoms, and its marks are the means around their 10% and 90% points. Its count includes its share of the bonds, so a formally empty shell has one too.", "What a shell has below the lowest energy that is counted, as in the 2s bands of N, O and F, is left out, so its count can be short.", "Energies are from the valence-band top, and states are counted down to −12 eV. A shell may have gaps between its marks, so its centre is a mean and needn't be a level. Weight in a distant band can pull a mark far out, and the centre too.", "The shares of the highest filled and the lowest empty state are means over any states that are degenerate with them. Those within 0.3 eV can differ, since a flatter band nearby can outweigh that state.", "The rest of the states lies in shells that aren't named, such as most elements' outer s, or in no orbital, as between the atoms. Most metals' empty p shells aren't projected on, so their neighbours' counts and shares take in part of that weight.", "These states are calculated without spin–orbit coupling, which would split Re 5d.", "The remaining notes are on the crystal's structure and ground state.", "Without a U, the gap in r²SCAN+rVV10 of a compound with moments on an open d shell can be several times too narrow.", "The magnetic orders were compared without spin–orbit coupling, which is strong on Re, and can change which is lowest.", "r²SCAN+rVV10 can choose the wrong magnetic order, or give one to a crystal that really has none."], "values": {"filled_shells": {"Re 5d": {"electrons_per_atom": 5.0, "centre_eV": -3.26, "lower_mark_eV": -5.4, "upper_mark_eV": -0.1}, "N 2p": {"electrons_per_atom": 3.2, "centre_eV": -5.35, "lower_mark_eV": -7.7, "upper_mark_eV": -2.9}, "S 3p": {"electrons_per_atom": 3.0, "centre_eV": -5.2, "lower_mark_eV": -8.5, "upper_mark_eV": -1.3}, "Cl 3p": {"electrons_per_atom": 5.3, "centre_eV": -2.92, "lower_mark_eV": -5.3, "upper_mark_eV": -1.1}}, "shares_within_0.3_eV_of_the_valence_band_top_percent": {"Re 5d": 51, "Cl 3p": 47, "S 3p": 1, "the rest": 2}, "shares_within_0.3_eV_of_the_conduction_band_bottom_percent": {"S 3p": 51, "N 2p": 31, "Cl 3p": 11, "Re 5d": 2, "the rest": 4}, "shares_of_the_highest_filled_state_percent": {"Re 5d": 51, "Cl 3p": 46, "S 3p": 1, "the rest": 2}, "shares_of_the_lowest_empty_state_percent": {"S 3p": 49, "N 2p": 30, "Cl 3p": 11, "Re 5d": 5, "the rest": 5}}, "structure": {"cell": {"a": 11.814, "b": 12.625, "c": 11.364, "beta": 107.19}, "sites": [["Re", "8f", 0.0993, 0.1749, 0.2161], ["N", "4e", 0, 0.7072, 0.25], ["S", "8f", 0.0782, 0.326, 0.8791], ["Cl", "4e", 0, 0.0147, 0.25], ["Cl", "8f", 0.0864, 0.2513, 0.4086], ["Cl", "8f", 0.085, 0.4847, 0.8957], ["Cl", "8f", 0.1182, 0.1015, 0.0377], ["Cl", "8f", 0.1926, 0.3282, 0.1851], ["Cl", "8f", 0.226, 0.4004, 0.6699]], "relaxed_in": "r²SCAN+rVV10", "starting_structure": "a measured one from the Crystallography Open Database"}, "ground_state": {"method": "r²SCAN+rVV10", "program": "our DFT code", "energy_above_hull_meV_per_atom": 50, "magnetic_order": "antiferromagnetic"}, "run_times": {"this_property": ["Our DFT code, r²SCAN+rVV10 single point with density of states (32 atoms, 3×3×3 k-mesh, 245-point k-mesh for the density of states, spin-polarised): 11 min on 16 vCPUs (Intel Xeon)."]}}